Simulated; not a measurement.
{"property": "formation energy and charge levels of a defect in a 2D semiconductor or insulator", "host": "monolayer GaTe (GaSe type)", "formula": "GaTe", "defect": "a vacancy on a site of Ga beside a vacancy on a site of Te", "symbol": "v_Ga–v_Te", "series": ["Atoms on a site of Ga, beside a vacancy on a site of Te, in monolayer GaTe, with what is put in changing", "Monolayers with a vacancy on the site of a cation beside a vacancy on the site of an anion, with the host changing"], "method": "Plane-wave PAW DFT in our DFT code, on a free-standing monolayer that repeats only in its plane, with no symmetry and no vibrations. r²SCAN+rVV10 made 79 rough relaxations in a cell of 36 sites at one k-point, from different sites, remade bonds, random moves and net spins, and from the lowest neutral shapes among 120 relaxations in a learned potential. The search had no starts from the learned potential PET-MAD. In 3,051 other cases its starts gave a neutral form over 0.1 eV (4% of a typical gap) below the other first starts' in 1.0%, and such a form of another defect in 2.4%. That test covered only neutral states. r²SCAN+rVV10 relaxed the lowest few at each charge in the main cell of 144 sites at Γ, and HSE06, which has no dispersion here, relaxed the lowest few of those, and each charge's shape at the next. r²SCAN+rVV10 also tried HSE06's lowest. rev-vdW-DF2 relaxed only r²SCAN+rVV10's lowest, or failing that HSE06's. Each of these three functionals has its own lattice, which is held. Forces were brought under 0.025 eV/Å. The charges from −2 to +2 were tried. The screened hybrid is a single point on HSE06's structure. It is r²SCAN with a share of exact exchange that follows the sheet's calculated screening, from 11% at short range to 100% at long range. Spin–orbit coupling is only in the values that name it, which are single points with any moment along the normal. Each listed charge's lowest state in the main cell was tested by our DFT code's search for lower electronic states. A charged cell is corrected to a lone defect by our own form of the dielectric-slab correction (after Komsa and others, Phys. Rev. X 4, 031044), with r²SCAN+rVV10's static polarisabilities and the far atoms' potentials. The large cell has 256 sites.", "lab_check_and_known_error": "This kind missed its lab check for levels, sites and ionisation energies, and passed it for the type of doping. The levels were measured by tunnelling in Mo and W dichalcogenides on substrates, while these sheets are free, and are themselves uncertain by 0.1 to 0.35 eV. With spin–orbit shifts added, HSE06's one-electron levels missed 21 measured depths by 0.30 eV on average (14% of the gap, against a mark of 10%), mostly by being shallower, and ordered 87% of clearly different pairs rightly. Its charge transition levels missed 12 by 0.29 eV (15%), the screened hybrid's by 0.27 (14%), and both ordered only 55% rightly. HSE06 had the measured type of doping in 24 of 26 cases, and the site, shape or spin in 10 of 14, some of them measured on thicker crystals, and two hosts' ionisation energies missed by 3% on average. Before doubtful measurements were set aside those were 25 of 29, 10 of 15 and, for three hosts, 6%. No formation energy was checked against a measurement. In r²SCAN+rVV10, and mostly in Mo and W dichalcogenides, a cell about twice as large moved formation energies and levels by 0.02 eV on average (under 1% of the mean energy or gap), though a shallow carrier's can move by 0.2. In that functional VASP repeated 49 formation energies to 0.02 eV on average (0.7% of their mean size), and 99 levels to under 0.01 eV (0.3% of the gap). In 59 cases from across this kind, a search with three times the starts found an HSE06 state that was over 0.1 eV lower (4% of a typical gap) at 10 of 195 charges, by up to 0.85 eV, though at none in a Mo or W dichalcogenide.", "definitions": "A defect counts as named while its guests stay near their sites and no other atom leaves its own by most of a bond. Other defects of the same atoms, such as swaps, weren't searched in full. Charge transition levels are thermodynamic, between the lowest shapes and spins found at each charge, and include the weakly screened energy of charging a sheet in vacuum. Of the band gaps, only the screened hybrid's and G₀W₀'s have that energy too, so a level just beyond another method's edge (a negative depth) can be inside a free sheet's gap. The screened hybrid's depths can be a few tenths of an eV too large, as its gap is mostly wider than G₀W₀'s and lacks spin–orbit coupling. A substrate or a dielectric would narrow the gap, and make donors and acceptors shallower. A carrier spreads over the cell if its mean weight on the outer half of the atoms is over 60% of that on all. A charge that is only such a carrier isn't counted, and a method that doesn't hold a charge has no value for its levels. A defect that is positive at mid-gap acts as a donor, and one that is negative as an acceptor, while a neutral one may still be a deep trap. There two charges are given where a level lies within 0.1 eV, and a neutral defect's spread carrier counts as given up. The screening length is 2π times the in-plane polarisability. One-electron levels are Kohn–Sham eigenvalues above that method's valence band, aligned by the far atoms with no charge correction. They're among the ten bands on either side of the last filled one, less those that spread over the cell. Without spin or spin–orbit coupling each holds two electrons. HSE06's solid reservoirs have r²SCAN+rVV10's cells, which are scaled to its own minimum unless they hold layers, chains or molecules. In a limit that is rich in one of the host's elements, the monolayer sets the other's, and no further compound is considered. A method in which the monolayer is unstable against its elements has no such limits. Heights count from the bent sheet, and nearest atoms are in Å from the defect's middle, with z along the normal. Moments are Hirshfeld's. A small v is a vacancy.", "notes": ["In HSE06 the level to the charge +2 lies well inside the valence band, and isn't listed."], "host_values": {"lattice_constants_Å": {"HSE06": [4.091], "r²SCAN+rVV10": [4.064], "rev-vdW-DF2": [4.107]}, "bonds_in_HSE06_Å": {"Ga–Ga": [2.45], "Ga–Te": [2.67]}, "band_gap_eV": {"HSE06": 2.17, "screened hybrid": 2.83, "r²SCAN+rVV10": 1.85, "rev-vdW-DF2": 1.45, "r²SCAN+rVV10 with spin–orbit coupling": 1.71, "G₀W₀ from r²SCAN, on HSE06's structure": 2.87}, "valence_band_from_the_vacuum_eV": {"HSE06": -5.73, "screened hybrid": -6.09, "r²SCAN+rVV10": -5.54, "rev-vdW-DF2": -5.5, "r²SCAN+rVV10 with spin–orbit coupling": -5.41}, "static_screening_length_in_r²SCAN+rVV10_Å": 44.5, "carriers_trapped_by_the_perfect_sheet": {"about": "In the same cells and methods, the sheet with no defect was searched for a pair of holes or of electrons that traps itself, from joined atoms and broken bonds, and in HSE06 for a single carrier, from a few distortions. A positive depth means that they are lower trapped than in the band, and a negative one that the state is metastable. No barrier to trapping was calculated, and none of this was checked against a measurement.", "states": [{"carriers": "a hole", "structure_in_HSE06": "No bond is made or broken. The largest moment is 0.07 μB, on Te.", "transition": "(+1/0)", "above_the_valence_band_eV": {"HSE06": -0.29, "screened hybrid": 0.07}}]}, "formation_energy_eV_per_formula_unit": {"HSE06": -0.93, "r²SCAN+rVV10": -0.72, "rev-vdW-DF2": -0.58}}, "formation_energy_when_neutral_eV": {"from solid Ga (Cmce) and solid Te (P3_121)": {"HSE06": 3.81, "r²SCAN+rVV10": 3.73, "rev-vdW-DF2": 3.21, "r²SCAN+rVV10 in the large cell": 3.78}, "Ga-rich": {"HSE06": 2.88, "r²SCAN+rVV10": 3.01, "rev-vdW-DF2": 2.64}, "Te-rich": {"HSE06": 2.88, "r²SCAN+rVV10": 3.01, "rev-vdW-DF2": 2.64}}, "energy_to_part_it_into_its_two_neutral_defects_eV": {"HSE06": 1.28, "r²SCAN+rVV10": 1.06, "rev-vdW-DF2": 0.87}, "charge_with_the_Fermi_level_at_mid_gap": {"HSE06": "-1", "screened hybrid": "0 or -1", "r²SCAN+rVV10": "-1", "rev-vdW-DF2": "-1"}, "charges_stable_within_the_gap": {"HSE06": [1, -1], "screened hybrid": [1, 0, -1]}, "charge_transition_levels": [{"transition": "(+1/0)", "from_the_vacuum_eV": {"HSE06": -4.72, "screened hybrid": -4.82, "r²SCAN+rVV10": -4.85, "rev-vdW-DF2": -4.93, "r²SCAN+rVV10 with spin–orbit coupling": -4.85, "r²SCAN+rVV10 in the large cell": -4.86}, "above_the_valence_band_eV": {"HSE06": 1.01, "screened hybrid": 1.27, "r²SCAN+rVV10": 0.68, "rev-vdW-DF2": 0.57, "r²SCAN+rVV10 with spin–orbit coupling": 0.56, "r²SCAN+rVV10 in the large cell": 0.68}, "below_the_conduction_band_eV": {"HSE06": 1.17, "screened hybrid": 1.56, "r²SCAN+rVV10": 1.16, "rev-vdW-DF2": 0.88, "r²SCAN+rVV10 with spin–orbit coupling": 1.15, "r²SCAN+rVV10 in the large cell": 1.17}, "notes_on_the_results": {"caution": ["In HSE06 the charge 0 is never the lowest (negative U)."]}}, {"transition": "(0/-1)", "from_the_vacuum_eV": {"HSE06": -4.76, "screened hybrid": -4.77, "r²SCAN+rVV10": -4.83, "rev-vdW-DF2": -4.91, "r²SCAN+rVV10 with spin–orbit coupling": -4.83, "r²SCAN+rVV10 in the large cell": -4.84}, "above_the_valence_band_eV": {"HSE06": 0.96, "screened hybrid": 1.32, "r²SCAN+rVV10": 0.71, "rev-vdW-DF2": 0.59, "r²SCAN+rVV10 with spin–orbit coupling": 0.58, "r²SCAN+rVV10 in the large cell": 0.7}, "below_the_conduction_band_eV": {"HSE06": 1.21, "screened hybrid": 1.52, "r²SCAN+rVV10": 1.14, "rev-vdW-DF2": 0.86, "r²SCAN+rVV10 with spin–orbit coupling": 1.13, "r²SCAN+rVV10 in the large cell": 1.15}, "notes_on_the_results": {"caution": ["In HSE06 the charge 0 is never the lowest (negative U)."]}}, {"transition": "(-1/-2)", "from_the_vacuum_eV": {"HSE06": -3.07, "screened hybrid": -3.16, "r²SCAN+rVV10": -3.11, "rev-vdW-DF2": -3.28, "r²SCAN+rVV10 with spin–orbit coupling": -3.11, "r²SCAN+rVV10 in the large cell": -3.12}, "above_the_valence_band_eV": {"HSE06": 2.66, "screened hybrid": 2.93, "r²SCAN+rVV10": 2.43, "rev-vdW-DF2": 2.22, "r²SCAN+rVV10 with spin–orbit coupling": 2.3, "r²SCAN+rVV10 in the large cell": 2.42}, "below_the_conduction_band_eV": {"HSE06": -0.48, "screened hybrid": -0.09, "r²SCAN+rVV10": -0.58, "rev-vdW-DF2": -0.77, "r²SCAN+rVV10 with spin–orbit coupling": -0.59, "r²SCAN+rVV10 in the large cell": -0.57}}, {"transition": "(+1/-1)", "from_the_vacuum_eV": {"HSE06": -4.74, "screened hybrid": -4.79, "r²SCAN+rVV10": -4.84, "rev-vdW-DF2": -4.92, "r²SCAN+rVV10 with spin–orbit coupling": -4.84, "r²SCAN+rVV10 in the large cell": -4.85}, "above_the_valence_band_eV": {"HSE06": 0.99, "screened hybrid": 1.29, "r²SCAN+rVV10": 0.7, "rev-vdW-DF2": 0.58, "r²SCAN+rVV10 with spin–orbit coupling": 0.57, "r²SCAN+rVV10 in the large cell": 0.69}, "below_the_conduction_band_eV": {"HSE06": 1.19, "screened hybrid": 1.54, "r²SCAN+rVV10": 1.15, "rev-vdW-DF2": 0.87, "r²SCAN+rVV10 with spin–orbit coupling": 1.14, "r²SCAN+rVV10 in the large cell": 1.16}}], "agreement_of_the_methods": "HSE06, r²SCAN+rVV10 and rev-vdW-DF2 agree on the sign of the formation energy from the elements, and span 0.60 eV, or 16% of the largest. HSE06, screened hybrid, r²SCAN+rVV10 and rev-vdW-DF2 agree on its charge at mid-gap, though a level lies close to there. From the vacuum, the 4 functionals' (+1/0) levels span 0.21 eV, or 10% of HSE06's gap. From the vacuum, the 4 functionals' (0/-1) levels span 0.15 eV, or 7% of HSE06's gap. From the vacuum, the 4 functionals' (-1/-2) levels span 0.21 eV, or 10% of HSE06's gap. From the vacuum, the 4 functionals' (+1/-1) levels span 0.18 eV, or 8% of HSE06's gap.", "states": [{"charge": 1, "method": "HSE06", "net_spin_μB": 0, "structure": "One Te lies 0.95 Å inwards and 0.63 Å sideways from a site of Te, with 3 Ga at 2.70 (×2) and 2.77 Å. A site of Ga is empty, and around it Ga–Te is 4.33 Å, against 4.39 Å in the perfect sheet. A site of Te is empty, and around it Ga–Ga is 5.18 Å, against 4.09 Å in the perfect sheet. The sheet bends by 0.3 Å across the cell.", "Bader_charges_e": ["Te -0.47"], "one_electron_levels_in_the_gap_eV": {"HSE06": ["0.15: filled, 77% on Te, 23% on Ga", "1.67: empty, 69% on Ga, 31% on Te", "2.05: empty, 59% on Ga, 41% on Te"], "r²SCAN+rVV10 with spin–orbit coupling": ["0.14 (×2): filled", "1.16 (×2): empty", "1.55 (×2): empty", "1.64 (×2): empty"]}, "charge_correction_eV": 0.64, "nearest_atoms": ["Te -1.02 -1.33 1.50", "Ga 0.12 -0.83 -0.90", "Ga -3.51 -0.49 0.88", "Te 2.53 -1.69 2.59", "Ga -1.43 -4.02 0.98", "Ga 3.05 3.25 1.27", "Ga -2.12 3.35 1.02", "Te 0.42 1.66 -1.96", "Te -3.49 -5.10 2.33", "Te 2.37 -1.67 -2.04", "Te -5.47 -1.67 2.29", "Te 0.45 -5.19 2.45", "Te -3.61 1.76 2.40", "Ga 2.61 -4.00 1.40", "Ga 4.58 -0.61 1.48", "Te -1.55 5.39 2.53", "Ga -1.56 -4.14 -1.47", "Te 2.55 5.44 2.60", "Ga -3.70 -0.51 -1.55"], "next_states_found": [{"higher_by_eV": {"HSE06": 0.12}, "net_spin_μB": 0, "structure": "A site of Ga is empty, and around it Ga–Te is 2.90 Å, against 4.39 Å in the perfect sheet and Te–Te is 3.57 Å, against 4.09 Å in the perfect sheet. A site of Te is empty, and around it Ga–Ga is 5.28 Å, against 4.09 Å in the perfect sheet. The two sites are 2.67 Å apart. Of the host's atoms, these have drawn together: Ga–Te from 4.39 to 2.90 Å (×2). The sheet bends by 0.1 Å across the cell."}]}, {"charge": 0, "method": "HSE06", "net_spin_μB": 1, "structure": "One Te lies 1.01 Å inwards and 0.70 Å sideways from a site of Te, with 3 Ga at 2.71 (×2) and 2.76 Å. A site of Ga is empty, and around it Ga–Te is 4.49 Å, against 4.39 Å in the perfect sheet. A site of Te is empty, and around it Ga–Ga is 4.27 Å, against 4.09 Å in the perfect sheet. The sheet bends by 0.3 Å across the cell.", "largest_moments_μB": ["Ga 0.42", "Ga 0.09", "Ga 0.09", "Te 0.06", "Te 0.06"], "Bader_charges_e": ["Te -0.48"], "one_electron_levels_in_the_gap_eV": {"HSE06": ["0.19: up, filled, 77% on Te, 23% on Ga", "0.69: up, filled, 66% on Ga, 34% on Te", "2.01: up, empty, 62% on Ga, 38% on Te", "2.15: up, empty, 58% on Te, 41% on Ga", "0.01: down, filled, 63% on Te, 37% on Ga", "0.20: down, filled, 78% on Te, 22% on Ga", "1.63: down, empty, 68% on Ga, 32% on Te"], "r²SCAN+rVV10 with spin–orbit coupling": ["0.20 (×2): filled", "0.41: filled", "1.06: empty", "1.45: empty", "1.67 (×2): empty"]}, "nearest_atoms": ["Te 0.59 -0.88 1.39", "Ga -0.49 -0.36 -1.05", "Ga 1.08 3.47 1.21", "Ga 3.11 -0.03 0.86", "Te -2.92 -1.30 2.61", "Ga 1.05 -3.56 0.92", "Ga -3.19 3.60 1.24", "Te 3.11 -4.66 2.28", "Te 5.07 -1.25 2.26", "Te 3.15 2.19 2.35", "Te -0.81 -4.77 2.41", "Te -2.76 -1.27 -2.12", "Ga -4.92 -0.19 1.45", "Te -0.77 2.07 -2.20", "Ga -2.97 -3.58 1.37", "Te -4.95 2.25 2.64", "Te -2.90 5.83 2.57", "Ga 3.32 -0.08 -1.57", "Ga 1.20 -3.72 -1.52", "Te 1.19 5.81 2.53"]}, {"charge": -1, "method": "HSE06", "net_spin_μB": 0, "structure": "One Te lies 1.07 Å inwards and 0.75 Å sideways from a site of Te, with 3 Ga at 2.70 and 2.75 (×2) Å. A site of Ga is empty, and around it Ga–Te is 4.64 Å, against 4.39 Å in the perfect sheet. A site of Te is empty, and around it Ga–Ga is 2.75 Å, against 4.09 Å in the perfect sheet. Of the host's atoms, these have drawn together: Ga–Ga from 4.09 to 2.75 Å. The sheet bends by 0.3 Å across the cell.", "Bader_charges_e": ["Te -0.48"], "one_electron_levels_in_the_gap_eV": {"HSE06": ["0.11: filled, 64% on Te, 36% on Ga", "0.26: filled, 62% on Te, 38% on Ga", "0.34: filled, 64% on Te, 36% on Ga"], "r²SCAN+rVV10 with spin–orbit coupling": ["0.05 (×2): filled", "0.18 (×2): filled", "0.30 (×2): filled"]}, "charge_correction_eV": 0.65, "nearest_atoms": ["Te 0.53 -0.90 1.31", "Ga -2.22 3.46 1.31", "Ga 0.52 3.48 1.24", "Ga -0.49 -0.33 -1.17", "Ga 3.04 -0.01 0.84", "Ga 1.04 -3.57 0.88", "Te -2.90 -1.38 2.65", "Te -4.56 2.31 2.50", "Te 2.87 2.24 2.26", "Te 5.02 -1.22 2.26", "Te 3.10 -4.66 2.26", "Ga -4.81 -0.14 1.45", "Te -0.79 -4.80 2.39", "Te -2.81 5.83 2.51", "Te 1.13 5.82 2.48", "Ga 1.21 -3.73 -1.55", "Te -2.76 -1.30 -2.18", "Ga 3.30 -0.07 -1.58", "Ga -2.96 -3.61 1.35"]}, {"charge": -2, "method": "HSE06", "net_spin_μB": 1, "structure": "A site of Ga is empty, and around it Ga–Te is 3.27 and 4.37 Å, against 4.39 Å in the perfect sheet and Te–Te is 3.75 Å, against 4.09 Å in the perfect sheet. A site of Te is empty, and around it Ga–Ga is 2.73 Å, against 4.09 Å in the perfect sheet. The two sites are 2.67 Å apart. Of the host's atoms, these have drawn together: Ga–Ga from 4.09 to 2.73 Å. The sheet bends by 0.2 Å across the cell.", "largest_moments_μB": ["Ga 0.29", "Te 0.20", "Te 0.18", "Te 0.13", "Te 0.06"], "one_electron_levels_in_the_gap_eV": {"HSE06": ["0.20: up, filled, 63% on Te, 37% on Ga", "0.35: up, filled, 61% on Te, 39% on Ga", "0.40: up, filled, 66% on Te, 34% on Ga", "1.07: up, filled, 63% on Te, 37% on Ga", "0.22: down, filled, 63% on Te, 37% on Ga", "0.37: down, filled, 63% on Te, 37% on Ga", "0.44: down, filled, 62% on Te, 38% on Ga", "1.91: down, empty, 60% on Te, 40% on Ga"], "r²SCAN+rVV10 with spin–orbit coupling": ["0.15 (×2): filled", "0.27 (×2): filled", "0.39 (×2): filled", "0.93: filled", "1.48: empty"]}, "charge_correction_eV": 2.64, "nearest_atoms": ["Te 1.64 -2.16 1.82", "Ga 0.20 -1.20 -0.96", "Ga -1.36 2.33 1.19", "Ga 1.38 2.34 1.14", "Te -2.02 -2.42 2.60", "Te -3.69 1.22 2.40", "Te 3.72 1.18 2.28", "Ga -3.92 -1.23 1.34", "Ga 3.94 -1.18 1.05", "Ga 1.98 -4.65 1.08", "Te -1.95 4.70 2.43", "Te 1.98 4.70 2.41", "Ga -2.05 -4.66 1.32"], "next_states_found": [{"higher_by_eV": {"HSE06": 0.17}, "net_spin_μB": 1, "structure": "One Te lies 1.07 Å inwards and 0.74 Å sideways from a site of Te, with 3 Ga at 2.71 and 2.75 (×2) Å. A site of Ga is empty, and around it Ga–Te is 4.66 Å, against 4.39 Å in the perfect sheet. A site of Te is empty, and around it Ga–Ga is 2.87 Å, against 4.09 Å in the perfect sheet. The sheet bends by 0.3 Å across the cell."}]}], "lowest_neutral_shapes_of_the_search": [{"method": "r²SCAN+rVV10, roughly, in the small cell", "above_the_lowest_eV": 0.0, "net_spin_μB": 1, "structure": "One Te lies 0.98 Å inwards and 0.63 Å sideways from a site of Te, with 3 Ga at 2.68, 2.70 and 2.74 Å. A site of Ga is empty, and around it Ga–Te is 4.58 Å, against 4.37 Å in the perfect sheet. A site of Te is empty, and around it Ga–Ga is 4.30 Å, against 4.06 Å in the perfect sheet. The sheet bends by 0.2 Å across the cell."}, {"method": "r²SCAN+rVV10, roughly, in the small cell", "above_the_lowest_eV": 0.29, "net_spin_μB": 1, "structure": "A site of Ga is empty, and around it Ga–Te is 2.91 and 3.02 Å, against 4.37 Å in the perfect sheet and Te–Te is 3.63 Å, against 4.06 Å in the perfect sheet. A site of Te is empty, and around it Ga–Ga is 4.32 Å, against 4.06 Å in the perfect sheet. The two sites are 2.66 Å apart. Of the host's atoms, these have drawn together: Ga–Te from 4.37 to 2.91 Å."}, {"method": "r²SCAN+rVV10, roughly, in the small cell", "above_the_lowest_eV": 0.29, "net_spin_μB": 1, "structure": "A site of Ga is empty, and around it Ga–Te is 3.18 and 3.20 Å, against 4.37 Å in the perfect sheet and Te–Te is 3.86 Å, against 4.06 Å in the perfect sheet. A site of Te is empty, and around it Ga–Ga is 5.09 Å, against 4.06 Å in the perfect sheet. The two sites are 2.66 Å apart."}], "run_times": ["r²SCAN+rVV10 single point in our DFT code (36 atoms): 15 s on 4 vCPUs (AMD EPYC).", "r²SCAN+rVV10 rough relaxations of the search, up to eight in turn, in our DFT code, 19 runs (34 atoms): 48 to 1,963 s each on 4 vCPUs (AMD EPYC 9755).", "relaxations with a learned potential, and not DFT (34 atoms): 2 s on one shared H100.", "r²SCAN+rVV10 single point in our DFT code, 7 runs (142 to 144 atoms): 76 to 390 s each on 16 vCPUs (AMD EPYC, AMD EPYC 9755).", "r²SCAN+rVV10 relaxation in our DFT code, 14 runs (142 atoms): 239 to 1,352 s each on 16 vCPUs (AMD EPYC 9755).", "HSE06 single point in our DFT code (144 atoms): 19 s on one H200.", "HSE06 relaxation in our DFT code, 17 runs (142 atoms): 14 to 55 s each on one H100.", "HSE06 search for a lower electronic state in our DFT code, 5 runs (142 atoms): 47 to 58 s each on one H100.", "r²SCAN+rVV10 search for a lower electronic state in our DFT code, 7 runs (142 atoms): 565 to 1,058 s each on 16 vCPUs (AMD EPYC 9755).", "screened hybrid single point in our DFT code (144 atoms): 62 s on one H200.", "screened hybrid single point with a search for a lower electronic state in our DFT code, 5 runs (142 atoms): 76 to 186 s each on one H100.", "rev-vdW-DF2 single point in our DFT code (144 atoms): 58 s on 16 vCPUs (AMD EPYC).", "rev-vdW-DF2 relaxation with a search for a lower electronic state in our DFT code, 5 runs (142 atoms): 232 to 774 s each on 16 vCPUs (AMD EPYC 9755).", "r²SCAN+rVV10 spin–orbit single point in our DFT code (144 atoms): 23 s on one H200.", "r²SCAN+rVV10 spin–orbit single point with a search for a lower electronic state in our DFT code, 5 runs (142 atoms): 21 to 60 s each on one H100.", "r²SCAN+rVV10 single point in our DFT code (256 atoms): 18 s on one H200.", "r²SCAN+rVV10 relaxation in our DFT code, 5 runs (254 atoms): 18 to 49 s each on one H100."]}